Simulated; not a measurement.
{"formula": "TiTaAlC", "space_group": "P6_3mc", "property": "electric field gradients and quadrupole couplings", "method": {"name": "r²SCAN", "program": "dft", "known_error": "In our tests on 74 crystals, 83 quadrupole couplings of various elements lay typically 10% from the measured ones, and within 25% four times in five, though small ones can be far off."}, "notes": ["The gradients are for atoms at rest. Vzz is the tensor's principal value of largest size. A coupling is the size of eQVzz/h, for the isotope's tabulated quadrupole moment Q (Stone, IAEA, INDC(NDS)-0833, 2021).", "Spin–orbit coupling is left out, which can move the gradients at and beside Ta. In our tests it moved some heavy elements' by next to nothing, and Bi's in Bi₂Se₃ by over half."], "caution": "Some of these results are doubtful; see the notes after them.", "values": {"sites": {"Ti": {"Vzz_1e21_V_per_m2": 2.19, "asymmetry": 0.0, "isotope": "49Ti", "quadrupole_coupling_size_MHz": 13.1, "highest_NQR_line_MHz": 2.8}, "Ta": {"Vzz_1e21_V_per_m2": 10.3, "asymmetry": 0.0, "isotope": "181Ta", "quadrupole_coupling_size_MHz": 793, "highest_NQR_line_MHz": 170}, "Al": {"Vzz_1e21_V_per_m2": -4.14, "asymmetry": 0.0, "Vzz_axis": "along c", "isotope": "27Al", "quadrupole_coupling_size_MHz": 14.7, "highest_NQR_line_MHz": 4.4}, "C": {"Vzz_1e21_V_per_m2": 0.25, "asymmetry": 0.0}}}, "structure": {"cell": {"a": 3.058, "c": 13.834}, "sites": [["Ti", "2b", "1/3", "2/3", 0], ["Ta", "2b", "1/3", "2/3", 0.3251], ["Al", "2b", "1/3", "2/3", 0.6622], ["C", "2a", 0, 0, 0.4171]], "relaxed_in": "r²SCAN", "starting_structure": "a calculated one from the Open Quantum Materials Database"}, "ground_state": {"method": "r²SCAN", "program": "dft", "energy_above_hull_meV_per_atom": 0, "magnetic_order": "none"}, "notes_on_the_results": {"notes": ["By Löwdin's projections, Al's p orbital along the axis of Vzz holds 1.02 electrons, and the two across it 0.69 each on average. These counts move charge from anions to cations, so they compare only between sites with like neighbours, and to about 0.03 electron. In our tests such counts followed large changes of a gradient, but not always those of about 10%.", "At Ti, Ta and C, a coarser mesh of k-points may change the gradient by up to a quarter, or by 0.04 × 10²¹ V/m² where it is small.", "The remaining notes are on the crystal's structure and ground state.", "Learned potentials relaxed some other structures of this formula and put them higher, and DFT didn't calculate them, so one may still be lower."]}, "run_times": {"this_property": ["r²SCAN single point with electric field gradients (8 atoms, 4,374 k-points): 14 s on 16 vCPUs (AMD EPYC).", "r²SCAN single point with electric field gradients (8 atoms, 2,205 k-points): 25 s on 4 vCPUs (AMD EPYC).", "r²SCAN single point (8 atoms, 1,024 k-points): 27 s on 4 vCPUs (AMD EPYC).", "Together these used 7.2 vCPU-minutes."]}}